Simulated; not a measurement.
{"material": "amorphous Tm₂O₃ on monolayer WSe₂", "family": "amorphous insulators on monolayer channels", "design": {"channel": "WSe2", "host": "Tm", "guest": null, "share": 0.4, "nitrogen": 0}, "what": "one periodic stack of amorphous Tm₂O₃ and monolayer WSe₂, with two interfaces", "formula": "Tm46W12H8O73Se24", "method": "A stack is periodic, with one perfect trigonal prismatic sheet of 12 formula units between the two faces of a film of the insulator. The film was melted and quenched alone by the learned potential PET-MAD, with every mass set to 25 u, and four hydrogens on each face, which extra anions balance (two H₂O in an oxide). Restraints kept it within 21 Å, the anions apart, and each hydrogen on an anion near its face. That potential, with D3's dispersion, laid the sheet on the film and set the stack's height. Then r²SCAN+rVV10 relaxed its atoms for up to about eight steps at Γ, and r²SCAN at one other k-point lined up the sheet and the film's middle by the potentials at their atoms. The insulator's edges are medians over 6 cells of the glass alone, which PET-MAD quenched and r²SCAN relaxed. They are from PBE0 with 1/ε∞ of exact exchange, in one snapshot of PET-MAD's zero-point and 300 K vibrations. The sheet is cut from the 2H crystal, as r²SCAN+rVV10 relaxes that. Its edges are the free sheet's in HSE06, each moved as spin–orbit coupling moves r²SCAN's. The code is our DFT code, but for the crystal, the spin–orbit shifts and the glass's ε∞, which are VASP's.", "check_against_measurements": {"summary": "This method failed its check, against 20 barriers for holes by photoemission on MoS₂ and WS₂ of one or more layers. A change of insulator was 1.31 eV off (root mean square), where 0.5 was allowed and predicting no change gives 1.28. The values were 1.0 eV off, and the worst, one each of TiO₂ and ZnO, 2.5 eV. Three changes of channel on silica were 0.95 eV off, against 0.57. Six conduction edges by internal photoemission were from 0.4 eV too low to 1.4 eV too high. These figures are from before hydrogen was tethered to the anions in the melt. The channel's gap, which the barrier for electrons subtracts, is unchecked, as are the density, the permittivity and the bonds.", "properties": {}}, "known_limit": "Where our DFT code holds a lanthanide's 4f shell in the core, it uses pslibrary's PAW files with an added f projector. That projector was set by agreement with VASP, so a repeat in VASP isn't wholly independent.", "caveats": ["The barriers rest on the dipoles of the film's faces, which the potential and the assumed amount of hydrogen set, and the standard errors leave that out. The potential feels no long-range field, and nothing keeps a film unpolarised. So a stack's barriers are for the film's middle, between faces whose own can differ by 2 eV. An insulator that is grown on a sheet may meet it quite differently, and its screening of the sheet's gap isn't included.", "A stack has a gap if r²SCAN gives it over 0.3 eV at its one k-point. The others are averaged in, and the mean is unsound if they are the majority.", "The learned potential treated Tm as Lu. DFT has Tm with its 4f shell in the core, so the edges leave out any 4f levels.", "By our own rule, a cell is partly crystallised if its cations' strongest Bragg peak is over half a perfect crystal's. Glassy ones have 0.15 to 0.4 of it, and some lie between.", "The hybrid's gaps of these glasses can miss those of real films by about 2 eV either way. Silica's is 9.9 eV against a measured 8.9 (Afanas'ev and Stesmans, 2000).", "The quick quench leaves defects in some films, such as molecules of water, or silicon with under four anions."], "this_stack": {"electron_barrier_ev": 3.15, "hole_barrier_ev": 0.744, "r2scan_gap_at_one_k_point_ev": 1.509}, "mean_of_all_stacks": {"electron_barrier_ev": 2.587, "hole_barrier_ev": 1.307, "percent_with_a_gap": 100.0}, "partly_crystallised": false, "strongest_bragg_peak_of_the_cations": 0.441, "closest_pair_across_without_hydrogen": {"atoms": "Se–O", "angstrom": 3.13}, "hydrogens_on_no_anion": 0, "oxygens_with_two_or_more_hydrogens": 0, "quench_ps": 15.3, "structure_from_learned_potential": {"lattice_angstrom": [[11.424, 0.0, 0.0], [-5.712, 9.894, 0.0], [0.0, 0.0, 23.667]], "sites_fractional": [["W", 0.178, 0.6723, 0.0582], ["Se", 0.8424, 0.3356, 0.9885], ["Se", 0.8442, 0.3365, 0.1293], ["W", 0.3437, 0.003, 0.0593], ["Se", 0.0094, 0.6701, 0.9888], ["Se", 0.011, 0.6697, 0.1285], ["W", 0.1769, 0.1691, 0.0589], ["Se", 0.8441, 0.8372, 0.9892], ["Se", 0.8433, 0.8361, 0.13], ["W", 0.3456, 0.502, 0.0572], ["Se", 0.009, 0.1674, 0.9887], ["Se", 0.0113, 0.1702, 0.13], ["W", 0.5102, 0.8379, 0.0587], ["Se", 0.1755, 0.502, 0.989], ["Se", 0.1794, 0.5035, 0.1255], ["W", 0.5104, 0.336, 0.0587], ["Se", 0.1771, 0.0025, 0.9888], ["Se", 0.1777, 0.0035, 0.1296], ["W", 0.6776, 0.6701, 0.0588], ["Se", 0.3436, 0.3342, 0.9873], ["Se", 0.3441, 0.3367, 0.1283], ["W", 0.8436, 0.0032, 0.0599], ["Se", 0.512, 0.6713, 0.988], ["Se", 0.5087, 0.6694, 0.1273], ["W", 0.677, 0.1696, 0.0594], ["Se", 0.3444, 0.8379, 0.988], ["Se", 0.3432, 0.8361, 0.1294], ["W", 0.843, 0.5024, 0.0591], ["Se", 0.5108, 0.1691, 0.9889], ["Se", 0.5102, 0.1697, 0.1299], ["W", 0.0106, 0.8374, 0.0594], ["Se", 0.6773, 0.5029, 0.9889], ["Se", 0.6763, 0.5032, 0.1294], ["W", 0.0081, 0.3335, 0.0586], ["Se", 0.6778, 0.0037, 0.9889], ["Se", 0.6761, 0.003, 0.13], ["Tm", 0.8565, 0.263, 0.7892], ["Tm", 0.5936, 0.9776, 0.7546], ["Tm", 0.7673, 0.2469, 0.5357], ["O", 0.7242, 0.8951, 0.4746], ["Tm", 0.0165, 0.2296, 0.5991], ["O", 0.2822, 0.0483, 0.5234], ["O", 0.2249, 0.4744, 0.7579], ["Tm", 0.8023, 0.7921, 0.4244], ["Tm", 0.8514, 0.77, 0.635], ["O", 0.4878, 0.825, 0.5808], ["O", 0.4099, 0.1762, 0.4194], ["Tm", 0.201, 0.111, 0.4507], ["O", 0.8189, 0.1008, 0.5619], ["O", 0.729, 0.5642, 0.603], ["O", 0.2404, 0.3159, 0.4338], ["O", 0.0943, 0.2496, 0.6841], ["O", 0.7247, 0.8043, 0.5782], ["Tm", 0.0761, 0.5202, 0.5484], ["Tm", 0.5297, 0.7732, 0.3179], ["O", 0.8708, 0.4698, 0.5312], ["Tm", 0.2827, 0.4084, 0.5234], ["O", 0.3575, 0.5953, 0.4715], ["O", 0.8749, 0.8167, 0.3377], ["O", 0.8051, 0.785, 0.7217], ["O", 0.6901, 0.9717, 0.2865], ["Tm", 0.8071, 0.4428, 0.6485], ["O", 0.62, 0.368, 0.6927], ["O", 0.5859, 0.6554, 0.2549], ["O", 0.4601, 0.5638, 0.5751], ["O", 0.0025, 0.934, 0.4646], ["Tm", 0.304, 0.3078, 0.7213], ["Tm", 0.5537, 0.7281, 0.5172], ["Tm", 0.1815, 0.4197, 0.3038], ["Tm", 0.6848, 0.9504, 0.6279], ["Tm", 0.1894, 0.0555, 0.6037], ["O", 0.18, 0.0116, 0.3696], ["Tm", 0.7063, 0.6069, 0.3108], ["O", 0.1246, 0.7515, 0.7664], ["O", 0.0132, 0.9058, 0.8034], ["O", 0.0746, 0.0004, 0.2647], ["O", 0.9079, 0.6431, 0.2619], ["Tm", 0.6011, 0.3064, 0.3705], ["O", 0.2824, 0.8616, 0.4592], ["O", 0.9432, 0.653, 0.6725], ["Tm", 0.0152, 0.2653, 0.4176], ["Tm", 0.2505, 0.1576, 0.2995], ["O", 0.5243, 0.4293, 0.3427], ["O", 0.1185, 0.1576, 0.5453], ["O", 0.5183, 0.7625, 0.8016], ["O", 0.3942, 0.1745, 0.7447], ["Tm", 0.9078, 0.4595, 0.2965], ["O", 0.8758, 0.6621, 0.4616], ["Tm", 0.5167, 0.4305, 0.6165], ["O", 0.5927, 0.113, 0.3657], ["Tm", 0.2303, 0.9821, 0.7707], ["Tm", 0.0946, 0.4418, 0.6883], ["Tm", 0.0639, 0.8395, 0.3133], ["Tm", 0.2641, 0.6839, 0.4104], ["O", 0.2789, 0.5971, 0.8579], ["O", 0.9344, 0.3654, 0.6143], ["Tm", 0.4476, 0.5118, 0.4059], ["O", 0.3299, 0.9757, 0.6255], ["O", 0.0897, 0.6071, 0.4645], ["O", 0.6159, 0.2758, 0.5862], ["Tm", 0.1583, 0.7861, 0.6601], ["O", 0.0647, 0.4602, 0.2457], ["Tm", 0.7074, 0.5241, 0.5134], ["O", 0.5674, 0.8039, 0.695], ["O", 0.2033, 0.7781, 0.3435], ["Tm", 0.5812, 0.3428, 0.7811], ["O", 0.4631, 0.518, 0.6868], ["O", 0.0619, 0.3464, 0.5074], ["O", 0.57, 0.0686, 0.503], ["Tm", 0.8987, 0.9662, 0.5353], ["Tm", 0.4878, 0.2091, 0.5035], ["O", 0.0842, 0.2163, 0.3276], ["Tm", 0.3636, 0.9812, 0.3784], ["O", 0.4034, 0.0919, 0.2935], ["O", 0.9135, 0.4121, 0.7274], ["Tm", 0.9036, 0.018, 0.3093], ["O", 0.8275, 0.2516, 0.4472], ["Tm", 0.9788, 0.0425, 0.7298], ["O", 0.013, 0.3188, 0.8542], ["O", 0.8022, 0.5044, 0.3593], ["O", 0.2022, 0.4626, 0.6035], ["Tm", 0.4048, 0.6509, 0.6414], ["O", 0.347, 0.2396, 0.6396], ["O", 0.4771, 0.8553, 0.389], ["Tm", 0.4922, 0.1551, 0.6653], ["Tm", 0.5941, 0.6435, 0.7534], ["O", 0.6238, 0.6978, 0.366], ["O", 0.6183, 0.6151, 0.4656], ["Tm", 0.6771, 0.0347, 0.4273], ["O", 0.6556, 0.2018, 0.7981], ["O", 0.3419, 0.5823, 0.3476], ["O", 0.3092, 0.3579, 0.2612], ["O", 0.719, 0.5576, 0.7892], ["O", 0.1582, 0.1864, 0.7857], ["O", 0.2398, 0.6615, 0.6845], ["O", 0.1707, 0.7343, 0.5706], ["O", 0.6237, 0.074, 0.6739], ["O", 0.4309, 0.4202, 0.7971], ["O", 0.8197, 0.0742, 0.7605], ["O", 0.3854, 0.9189, 0.7659], ["O", 0.8682, 0.059, 0.3919], ["Tm", 0.9135, 0.6981, 0.7612], ["O", 0.1211, 0.9558, 0.6936], ["Tm", 0.2804, 0.7012, 0.7765], ["O", 0.6663, 0.3604, 0.4575], ["Tm", 0.0756, 0.7909, 0.4972], ["O", 0.0245, 0.4291, 0.3645], ["Tm", 0.3736, 0.9093, 0.5442], ["Tm", 0.8927, 0.4746, 0.4353], ["O", 0.9152, 0.0073, 0.6386], ["O", 0.718, 0.3028, 0.2803], ["O", 0.0119, 0.8609, 0.5743], ["O", 0.4567, 0.3687, 0.5256], ["Tm", 0.2321, 0.3836, 0.8314], ["Tm", 0.5966, 0.1005, 0.2778], ["H", 0.9219, 0.6573, 0.2215], ["H", 0.4036, 0.4254, 0.2593], ["H", 0.0847, 0.4729, 0.2058], ["H", 0.583, 0.6625, 0.2144], ["H", 0.9945, 0.9349, 0.8385], ["H", 0.992, 0.3223, 0.8932], ["H", 0.2572, 0.6137, 0.8952], ["H", 0.491, 0.7366, 0.8403]]}, "structure_after_r2scan": {"lattice_angstrom": [[11.424, 0.0, 0.0], [-5.712, 9.894, 0.0], [0.0, 0.0, 23.667]], "sites_fractional": [["W", 0.1873, 0.6351, 0.0502], ["Se", 0.8518, 0.3006, 0.9806], ["Se", 0.8524, 0.3013, 0.1219], ["W", 0.3529, 0.9687, 0.0509], ["Se", 0.0197, 0.6347, 0.9798], ["Se", 0.0206, 0.6352, 0.1206], ["W", 0.1865, 0.1348, 0.051], ["Se", 0.8542, 0.8025, 0.9795], ["Se", 0.8531, 0.801, 0.1212], ["W", 0.3545, 0.4666, 0.05], ["Se", 0.0197, 0.1345, 0.9801], ["Se", 0.0196, 0.1339, 0.1221], ["W", 0.5201, 0.8022, 0.0499], ["Se", 0.1852, 0.4645, 0.9812], ["Se", 0.1882, 0.4671, 0.1199], ["W", 0.5201, 0.3015, 0.0506], ["Se", 0.1868, 0.9688, 0.98], ["Se", 0.1863, 0.9683, 0.1218], ["W", 0.6875, 0.6351, 0.0497], ["Se", 0.353, 0.2999, 0.9794], ["Se", 0.354, 0.3013, 0.1214], ["W", 0.8536, 0.9681, 0.0507], ["Se", 0.5202, 0.635, 0.979], ["Se", 0.52, 0.6348, 0.1192], ["W", 0.6862, 0.1345, 0.0509], ["Se", 0.3536, 0.8034, 0.98], ["Se", 0.3536, 0.8014, 0.1211], ["W", 0.8527, 0.4678, 0.0507], ["Se", 0.5199, 0.1346, 0.9801], ["Se", 0.5199, 0.135, 0.1218], ["W", 0.0203, 0.8022, 0.0504], ["Se", 0.6868, 0.4676, 0.9795], ["Se", 0.6864, 0.4689, 0.1212], ["W", 0.0178, 0.2991, 0.0512], ["Se", 0.6876, 0.9692, 0.9797], ["Se", 0.6861, 0.9675, 0.1213], ["Tm", 0.851, 0.2681, 0.7932], ["Tm", 0.5884, 0.9814, 0.7585], ["Tm", 0.7648, 0.2558, 0.5392], ["O", 0.722, 0.9052, 0.4769], ["Tm", 0.0129, 0.2372, 0.6027], ["O", 0.2768, 0.0541, 0.525], ["O", 0.2242, 0.4853, 0.7606], ["Tm", 0.8004, 0.8025, 0.4258], ["Tm", 0.8485, 0.7781, 0.6389], ["O", 0.4859, 0.8346, 0.5853], ["O", 0.4059, 0.1832, 0.422], ["Tm", 0.1974, 0.1202, 0.4532], ["O", 0.8146, 0.1083, 0.5657], ["O", 0.7267, 0.5716, 0.6072], ["O", 0.2382, 0.3262, 0.4352], ["O", 0.0879, 0.2571, 0.6889], ["O", 0.7216, 0.812, 0.5811], ["Tm", 0.0715, 0.5282, 0.5505], ["Tm", 0.5257, 0.7796, 0.3196], ["O", 0.867, 0.4784, 0.5321], ["Tm", 0.2791, 0.4167, 0.5266], ["O", 0.3556, 0.6046, 0.4734], ["O", 0.8733, 0.8254, 0.338], ["O", 0.8022, 0.7972, 0.7262], ["O", 0.6884, 0.9774, 0.2862], ["Tm", 0.8027, 0.4508, 0.6538], ["O", 0.6151, 0.3758, 0.6977], ["O", 0.5839, 0.6634, 0.254], ["O", 0.4549, 0.5729, 0.5783], ["O", 0.9996, 0.9427, 0.4666], ["Tm", 0.2993, 0.3175, 0.7239], ["Tm", 0.5512, 0.7378, 0.5204], ["Tm", 0.1811, 0.4303, 0.3042], ["Tm", 0.681, 0.9577, 0.632], ["Tm", 0.1861, 0.0651, 0.606], ["O", 0.1777, 0.02, 0.3702], ["Tm", 0.7029, 0.6147, 0.3119], ["O", 0.1202, 0.7615, 0.7777], ["O", 0.0102, 0.9193, 0.8091], ["O", 0.0786, 0.012, 0.2641], ["O", 0.9026, 0.6519, 0.2606], ["Tm", 0.5919, 0.3133, 0.3752], ["O", 0.2804, 0.8684, 0.4605], ["O", 0.9408, 0.6632, 0.6785], ["Tm", 0.0134, 0.2754, 0.4199], ["Tm", 0.2519, 0.1709, 0.3014], ["O", 0.5178, 0.4365, 0.3429], ["O", 0.1162, 0.1671, 0.5469], ["O", 0.5115, 0.7725, 0.808], ["O", 0.3898, 0.1858, 0.75], ["Tm", 0.9083, 0.4694, 0.2947], ["O", 0.8737, 0.6708, 0.461], ["Tm", 0.5133, 0.439, 0.6198], ["O", 0.5953, 0.1276, 0.3664], ["Tm", 0.226, 0.9916, 0.7756], ["Tm", 0.0887, 0.4501, 0.6918], ["Tm", 0.0644, 0.8502, 0.3138], ["Tm", 0.2608, 0.6902, 0.413], ["O", 0.2578, 0.603, 0.862], ["O", 0.9289, 0.3733, 0.6171], ["Tm", 0.4448, 0.5193, 0.4091], ["O", 0.3277, 0.9863, 0.6267], ["O", 0.0855, 0.6146, 0.466], ["O", 0.6111, 0.2835, 0.5902], ["Tm", 0.1551, 0.7966, 0.6606], ["O", 0.0774, 0.4874, 0.2431], ["Tm", 0.7078, 0.5366, 0.5164], ["O", 0.5608, 0.8103, 0.7003], ["O", 0.202, 0.7873, 0.3446], ["Tm", 0.5772, 0.3526, 0.786], ["O", 0.4586, 0.5263, 0.6907], ["O", 0.0591, 0.3553, 0.5095], ["O", 0.5677, 0.0777, 0.5044], ["Tm", 0.8954, 0.9746, 0.5379], ["Tm", 0.4843, 0.2181, 0.5078], ["O", 0.0855, 0.2259, 0.3283], ["Tm", 0.3618, 0.9885, 0.3807], ["O", 0.4049, 0.1049, 0.2947], ["O", 0.9065, 0.4176, 0.7314], ["Tm", 0.9028, 0.0271, 0.3113], ["O", 0.8249, 0.2611, 0.4492], ["Tm", 0.9738, 0.05, 0.7326], ["O", 0.0079, 0.3233, 0.8594], ["O", 0.7946, 0.5045, 0.3571], ["O", 0.1966, 0.4695, 0.6075], ["Tm", 0.3979, 0.6575, 0.645], ["O", 0.343, 0.2473, 0.6439], ["O", 0.4759, 0.8668, 0.3891], ["Tm", 0.4878, 0.1611, 0.6705], ["Tm", 0.5875, 0.6526, 0.7578], ["O", 0.621, 0.7052, 0.3668], ["O", 0.6174, 0.6269, 0.4674], ["Tm", 0.6747, 0.0445, 0.43], ["O", 0.6505, 0.2093, 0.8044], ["O", 0.3404, 0.5901, 0.3493], ["O", 0.306, 0.368, 0.2567], ["O", 0.715, 0.5691, 0.7949], ["O", 0.1534, 0.1981, 0.7906], ["O", 0.2316, 0.6706, 0.6887], ["O", 0.1695, 0.7434, 0.5723], ["O", 0.6212, 0.0815, 0.6791], ["O", 0.4287, 0.4336, 0.8016], ["O", 0.8139, 0.0789, 0.7651], ["O", 0.3807, 0.9296, 0.7656], ["O", 0.8657, 0.0679, 0.3931], ["Tm", 0.9106, 0.7112, 0.7668], ["O", 0.1187, 0.9632, 0.6977], ["Tm", 0.2748, 0.7114, 0.7795], ["O", 0.6614, 0.371, 0.46], ["Tm", 0.0731, 0.8006, 0.499], ["O", 0.0232, 0.437, 0.3633], ["Tm", 0.371, 0.9171, 0.5465], ["Tm", 0.8885, 0.4827, 0.436], ["O", 0.9159, 0.0154, 0.6409], ["O", 0.7322, 0.3073, 0.2688], ["O", 0.0094, 0.8672, 0.5775], ["O", 0.4528, 0.3784, 0.5282], ["Tm", 0.2289, 0.3928, 0.8337], ["Tm", 0.5977, 0.1094, 0.2799], ["H", 0.9141, 0.67, 0.2206], ["H", 0.401, 0.4362, 0.2572], ["H", 0.1059, 0.5046, 0.2043], ["H", 0.5885, 0.6801, 0.2142], ["H", 0.9954, 0.967, 0.8391], ["H", 0.0128, 0.3851, 0.8882], ["H", 0.2428, 0.6366, 0.8968], ["H", 0.4898, 0.7493, 0.8473]]}, "definitions": "The barrier for holes is the channel's valence edge less the insulator's, and that for electrons is the insulator's conduction edge less the channel's. By our own rule, the glass's valence edge passes over one filled level for every 20 anions, which in oxides usually puts it 0.2 to 0.7 eV under the highest, and with nitrogen can put it further. Its conduction edge passes over up to as many empty levels that are spread over fewer than ten atoms.", "run_times": ["r²SCAN and HSE06 on the channel in our DFT code, 2 runs (3 to 12 atoms): 24 to 45 s each on 16 vCPUs (AMD EPYC, Intel Xeon).", "melt, quench and vibrations of the glass with PET-MAD, 6 runs (100 atoms): 1,040 to 2,305 s each on 4 vCPUs (AMD EPYC, Intel Xeon).", "r²SCAN relaxation of the glass in our DFT code, 6 runs (100 atoms): 101 to 878 s each on 16 vCPUs (AMD EPYC, Intel Xeon).", "levels of the glass in our DFT code, once with HSE06 and twice with dielectric-dependent PBE0, 6 runs (100 atoms): 205 to 472 s each on 16 vCPUs (AMD EPYC, Intel Xeon).", "melt and quench of the film with PET-MAD, 16 runs (127 atoms): 1,389 to 2,762 s each on 4 vCPUs (AMD EPYC).", "relaxation of the sheet on the film with PET-MAD and D3, 16 runs (163 atoms): 374 to 580 s each on 4 vCPUs (AMD EPYC, Intel Xeon).", "r²SCAN+rVV10 relaxation of the stack in our DFT code, 16 runs (163 atoms): 100 to 180 s each on 16 vCPUs (AMD EPYC)."]}